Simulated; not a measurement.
{"formula": "Tl3In3CrBr8", "space_group": "C2/m", "property": "effective masses", "method": {"name": "r²SCAN+U+rVV10 without spin–orbit coupling or phonons, as the bare bands' conductivity masses, averaged over each edge's carriers at 300 K", "program": "The DFT code and BoltzTraP2 26.3.1"}, "notes": ["A carrier's mass is the harmonic mean over directions.", "The distance to the next band is the least at one k-point, among the states within 0.1 eV of the edge.", "The masses are averaged over magnetic domains.", "Spin–orbit coupling on its heavy atoms can change the masses markedly.", "The moments are held in their order, which a real crystal may have lost at 300 K. Another order, even of nearly the same energy, can halve or double a heavy mass.", "Values are capped at 50 mₑ. A heavier mass is only rough, and the interpolation's noise can make it far too light.", "These masses can depend strongly on the U, and with the same U two codes differed by a quarter in one of our tests. Real carriers in such a crystal may hop as small polarons, which are left out.", "The remaining notes are on the crystal's structure and ground state.", "In our tests on five chlorides and bromides, the gap in r²SCAN with a U was up to 1.5 eV too narrow.", "r²SCAN+U+rVV10 can choose the wrong magnetic order, or give one to a crystal that really has none.", "With a U, an order of the d orbitals can distort a crystal far more than it really does."], "caution": "Some of these results are doubtful; see the notes after them.", "structure": {"cell": {"a": 15.941, "b": 9.17, "c": 9.192, "beta": 125.2}, "sites": [["Tl", "2a", 0, 0, 0], ["Tl", "4f", 0.25, 0.25, 0.5], ["In", "2d", 0, 0.5, 0.5], ["In", "4e", 0.25, 0.25, 0], ["Cr", "2c", 0, 0, 0.5], ["Br", "4i", 0.2326, 0, 0.7351], ["Br", "4i", 0.2511, 0, 0.2493], ["Br", "8j", 0.0003, 0.2003, 0.6996]], "relaxed_in": "r²SCAN+U+rVV10 (U = 1 eV on Cr)", "starting_structure": "a calculated one from the Alexandria database"}, "values": {"electron_mass_mₑ": 32, "electron_masses_by_direction_mₑ": {"along b": 24, "along c": 24, "normal to the bc plane": "over 50"}, "electron_density_of_states_mass_mₑ": 9.6, "effective_density_of_conduction_states_at_300_K_per_cm3": 7.4e+20, "distance_to_the_next_conduction_band_of_its_spin_eV": 0.44, "hole_mass_mₑ": 0.51, "hole_masses_by_direction_mₑ": {"at 7° from c": 0.41, "along b": 0.43, "at 7° from the normal to the bc plane": 0.89}, "hole_density_of_states_mass_mₑ": 0.61, "effective_density_of_valence_states_at_300_K_per_cm3": 1.2e+19, "distance_to_the_next_valence_band_of_its_spin_eV": 0.01}, "ground_state": {"method": "r²SCAN+U+rVV10", "program": "dft", "energy_above_hull_meV_per_atom": 80, "magnetic_order": "antiferromagnetic", "kind_of_order_is_decided_in_this_method": false}, "notes_on_the_results": {"notes": ["Electrons: 23.5 mₑ along b, 23.9 along c and 120 normal to the bc plane, with a harmonic mean of 32.3. Their density-of-states mass, with all bands and valleys, is 9.56 mₑ. At the edge's own wavevector, the next band of its spin lies 1.18 eV higher. Among the states within 0.1 eV of the edge, that vertical distance falls to about 0.44 eV.", "The gap of these bands, 1.23 eV, is well under HSE06's, 2.13, but HSE06 can overstate the gaps of such compounds, so either may be the nearer.", "The magnetic cell is twice as large as the crystal's primitive cell. That folds the bands, so the next band can be the same one, brought from another wavevector.", "The remaining notes are on the crystal's structure and ground state.", "The crystal's relaxation began in space group R-3m with 15 atoms in the primitive cell, and didn't keep that symmetry.", "The magnetic order is undecided, since the lowest states are too close to rank with confidence. The spins lie 9.2 Å or more apart and hardly couple, so they would be paramagnetic at all but the lowest temperatures.", "The gap depends on the order: in r²SCAN+U+rVV10 and on the same k-points, another state, with a net moment of 4.0 μB per formula unit, has a gap that is 0.20 eV narrower."], "on_the_method": {"known_error": "We have no test on magnets or on bands as narrow as its electrons', whose masses depend strongly on the functional and the U, and whose real carriers often hop as small polarons."}}, "run_times": {"this_property": ["r²SCAN+U+rVV10 single point with band energies, 6 runs (30 atoms, 32 k-points, spin-polarised): from 2.0 min (bands at 20 k-points) to 12 min (bands at 320 k-points) on 16 vCPUs (Intel Xeon), summing to 40 min.", "BoltzTraP2, band interpolation and Boltzmann transport (30 atoms, 14 bands, 500 irreducible k-points): 16 s on 4 vCPUs (Intel Xeon).", "Together these used 11 vCPU-hours."]}}